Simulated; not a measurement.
{"formula": "Li3CaVN3", "space_group": "R-3", "property": "orbital make-up of the electronic states", "method": {"name": "r²SCAN, with Löwdin's projections of the states", "program": "our DFT code", "known_error": "In our tests on 61 crystals, our DFT code and VASP agreed within 0.05 eV on a centre and 1 point on a share nine times in ten, but another choice of orbitals often changes a share by 10 to 60% of itself, and typically moves a centre by 0.1 eV, or by 0.3 for an early metal's d and 0.7 for a metal's p."}, "notes": ["Our DFT code projects the states on free atoms' orbitals, made orthogonal by Löwdin's method, and our own script averages over energy, so counts and shares are approximate.", "A shell's centre is the mean energy of the middle 80% of its filled states, over all its element's atoms, and its marks are the means around their 10% and 90% points. Its count includes its share of the bonds, so a formally empty shell has one too.", "What a shell has below the lowest energy that is counted, as in the 2s bands of N, O and F, is left out, so its count can be short.", "Energies are from the valence-band top, and states are counted down to −12 eV. A shell may have gaps between its marks, so its centre is a mean and needn't be a level. Weight in a distant band can pull a mark far out, and the centre too.", "The shares of the highest filled and the lowest empty state are means over any states that are degenerate with them. Those within 0.3 eV can differ, since a flatter band nearby can outweigh that state.", "The rest of the states lies in shells that aren't named, such as most elements' outer s, or in no orbital, as between the atoms. Most metals' empty p shells aren't projected on, so their neighbours' counts and shares take in part of that weight.", "The empty d shell of Ca is projected on for the shares, and not for the counts.", "The d shell of Ca is wide enough to take in part of the neighbours' states, so its weight in the filled states can be too high.", "The remaining notes are on the crystal's structure and ground state.", "The gap in r²SCAN is typically 20 to 30% too narrow, by our tests."], "values": {"filled_shells": {"V 3d": {"electrons_per_atom": 3.4, "centre_eV": -1.96, "lower_mark_eV": -3.1, "upper_mark_eV": 0.0}, "N 2p": {"electrons_per_atom": 4.5, "centre_eV": -1.82, "lower_mark_eV": -3.0, "upper_mark_eV": -0.6}}, "shares_within_0.3_eV_of_the_valence_band_top_percent": {"V 3d": 52, "N 2p": 27, "Ca 3d": 3, "the rest": 17}, "shares_within_0.3_eV_of_the_conduction_band_bottom_percent": {"V 3d": 55, "N 2p": 25, "Ca 3d": 12, "the rest": 8}, "shares_of_the_highest_filled_state_percent": {"V 3d": 66, "N 2p": 8, "Ca 3d": 4, "the rest": 22}, "shares_of_the_lowest_empty_state_percent": {"V 3d": 57, "N 2p": 26, "Ca 3d": 11, "the rest": 6}}, "structure": {"cell": {"a": 5.782, "c": 18.689}, "sites": [["Li", "18f", 0.0276, 0.3995, 0.37], ["Ca", "6c", 0, 0, 0.1598], ["V", "6c", 0, 0, 0.4325], ["N", "18f", 0.0061, 0.303, 0.5883]], "relaxed_in": "r²SCAN", "starting_structure": "a calculated one from the Open Quantum Materials Database"}, "ground_state": {"method": "r²SCAN", "program": "our DFT code", "energy_above_hull_meV_per_atom": 21, "magnetic_order": "none"}, "run_times": {"this_property": ["Our DFT code, r²SCAN single point with density of states, 2 runs (16 atoms, 5×5×5 k-mesh, 12×12×12 k-mesh for the density of states): 13 to 22 s each on 16 vCPUs.", "Of these, the runs added for the analysis of the shells (methods run: r²SCAN) used 5.9 vCPU-minutes.", "Of these, the runs added for the analysis of the band edges (methods run: r²SCAN) used 3.5 vCPU-minutes.", "A calculation may also rest on runs that weren't added for it."]}}